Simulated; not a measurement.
{"property": "hyperfine couplings of a paramagnetic defect, as ESR and ENDOR would see them", "host": "orthorhombic Si₂N₂O", "formula": "Si2N2O", "defect": "Al on a site of Si next to Al on a site of Si", "symbol": "Al_Si–Al_Si", "charge": 1, "spin_S": "3/2", "method": "Every coupling is calculated by DFT, and not measured, in the plane-wave PAW program VASP 6.6.1 (a patched build), with the tensors as in Szász, Hornos, Marsman and Gali (Phys. Rev. B 88, 075202). Each is under its method's name: the screened hybrid HSE06; DD-PBE0, an unscreened hybrid with a share of 1/ε∞ = 0.311 of exact exchange (with ε∞ from r²SCAN in our DFT code); the meta-GGA r²SCAN; or the GGA PBEsol. With less exact exchange a trapped carrier tends to spread further. The cell has 160 sites, on r²SCAN's lattice from our DFT code, with the Γ point alone, a cutoff of 400 eV and the PAW files Al_GW, N, O and Si_GW. The starting structure and the spin came from an earlier search over sites, shapes and spins, in r²SCAN and HSE06 in our DFT code. HSE06 relaxed it at that spin, aiming at forces under 0.05 eV/Å. Each method was then made self-consistent at that one structure and spin, from HSE06's orbitals. The contact term includes VASP's perturbative term for the core's polarisation at N and O, which VASP finds with a GGA's potential in every method. It leaves out the frozen core's polarisation at Al and Si. No zero-field splitting is given, since this method can't give one for spins on heavier atoms or on separate anions. The calculation is scalar-relativistic, with no spin–orbit coupling, and so has no g shift and no orbital term. It has no vibrations either. Nuclear spins, moments and abundances are from EasySpin's table, after Stone (IAEA INDC(NDS)-0658 and 0650).", "lab_check": "For nuclei other than transition-metal guests' own, the method passed its check against 73 measured couplings of 45 centres: HSE06's median error in a coupling's size was 7%, with 65 within 30%. DD-PBE0's was 7%, r²SCAN's 10% and PBEsol's 19%. HSE06's median error in 16 measured quadrupole couplings' sizes was 8%, and 58 of 71 centres had the point group of their source's model. Signs weren't checked, and many of the measured values were read from abstracts or from others' tables. Another 8 measured centres have no finished calculation.", "known_error": "In tests in HSE06 on a few centres, the largest coupling of the atom with the most spin changed by up to 7% in a cell twice as large (5 centres, in SiC, AlN, Si₃N₄ and HfO₂), by up to 3% with a higher cutoff and finer grids (9 centres), and by under 1% when relaxed further (10). In the first two of those tests, weaker couplings changed by up to 11% and 6%. All of those were at the Γ point. For five more centres in smaller cells of InGaZnO₄, In₂O₃ and ZnO, three of them at a mean-value point, the higher cutoff and finer grids changed none by over 4%. In narrower gaps the spin reaches further, and the errors are larger: for Se⁺ in Si, in PBEsol, 512 sites on a mesh changed the nearest Si's coupling by about 20%, and a weaker one by over a factor of two. Each PAW file was tested on a few small radicals or free ions, against all-electron X2C in PySCF in the same functional, with the coupling's operator by our own code. Each isotope below has VASP's error in a for the worst test with s-like spin, and for the worst with pure p or d spin, whose a comes from polarisation alone, where there was such a test. Those errors are percentages of the all-electron HSE06 value, and a positive one lies on the side away from zero. With p or d spin, much of r²SCAN's and PBEsol's difference from HSE06 in a is this error in the core's treatment, so b and the atoms' spins compare the functionals more fairly. The field gradients weren't tested in that way. Quadrupole couplings of B, Zn, Ga, Ge and In may be somewhat off. Searching 61 defects again, with three times the random moves, found a lower state at 7 of their 183 stable charges (4%).", "definitions": "Couplings are for H = S·A·I, with the state's whole spin S, and include the sign of the isotope's magnetic moment. The isotropic part a is the contact term. The axial part b is half of the dipolar principal value of largest size, so an axial tensor has a + 2b along its axis and a − b across it. At g = 2, 28.0 MHz splits a line by 1 mT. Vzz is the electric field gradient's principal value of largest size, and η is |Vxx − Vyy|/|Vzz|. In the methods other than HSE06, b and Vzz are from the principal values whose axes lie nearest to HSE06's. An atom's spin is the net spin, in electrons, of all the space that is nearer to it than to any other atom, so a vacancy's is shared among its neighbours. The parts by angular momentum are those within its PAW sphere, which misses much of a diffuse orbital and can take in some of a neighbour's. Places are in Å from the defect's middle. They and the axes are in the Cartesian frame of the primitive cell below. A small v is a vacancy.", "notes": ["In PBEsol a level is partly filled, or a filled one lies above an empty one, so there the state isn't a gapped ground state at this spin.", "The quadrupole coupling of Al may be somewhat too small, through its PAW file."], "structure_in_HSE06": {"in_words": "One Al lies on a 4-fold site of Si, with 1 O at 1.68 Å and 3 N at 1.80 to 1.90 Å. One Al lies on a 4-fold site of Si, with 1 O at 1.67 Å and 3 N at 1.79 to 1.89 Å. Those two atoms are 3.22 Å apart.", "atoms_as_element_x_y_z_spin": ["Al 0.74 -1.43 -0.05 0.00", "Al -0.74 1.43 0.05 0.00", "O -2.38 1.75 0.21 0.03", "O 2.33 -1.06 0.34 0.02", "N 0.38 2.58 0.82 0.06", "N 0.22 -1.61 -1.76 0.09", "N -0.33 -0.21 0.86 0.86", "N -0.22 1.11 -1.74 0.75", "N 0.22 -3.04 0.82 0.78"]}, "spin_on_all_atoms_by_element": {"HSE06": {"Al": 0.0, "N": 2.8, "O": 0.21, "Si": -0.01}, "DD-PBE0": {"Al": 0.0, "N": 2.82, "O": 0.19, "Si": -0.01}, "r²SCAN": {"Al": -0.01, "N": 2.76, "O": 0.29, "Si": -0.03}, "PBEsol": {"Al": 0.0, "N": 2.62, "O": 0.37, "Si": 0.01}}, "isotopes": {"²⁷Al": {"I": "5/2", "γ/2π_MHz/T": 11.103, "Q_barn": 0.1466, "natural_abundance_percent": 100.0, "tests_on_radicals": {"with s-like spin": {"all_electron_a_in_HSE06_MHz": 640, "VASP's_error_percent": {"HSE06": -1, "r²SCAN": -5, "PBEsol": 0}}, "with pure p spin": {"all_electron_a_in_HSE06_MHz": -118, "VASP's_error_percent": {"HSE06": 4, "r²SCAN": 11, "PBEsol": -4}}, "VASP's_error_in_b_in_HSE06_percent": 0}}, "¹⁴N": {"I": "1", "γ/2π_MHz/T": 3.078, "Q_barn": 0.02044, "natural_abundance_percent": 99.632, "tests_on_radicals": {"with s-like spin": {"all_electron_a_in_HSE06_MHz": 127, "VASP's_error_percent": {"HSE06": 2, "r²SCAN": 13, "PBEsol": 5}}, "with pure p spin": {"all_electron_a_in_HSE06_MHz": 26.2, "VASP's_error_percent": {"HSE06": 6, "r²SCAN": 67, "PBEsol": 22}}, "VASP's_error_in_b_in_HSE06_percent": 3}}, "²⁹Si": {"I": "1/2", "γ/2π_MHz/T": -8.465, "natural_abundance_percent": 4.6832, "tests_on_radicals": {"with s-like spin": {"all_electron_a_in_HSE06_MHz": -416, "VASP's_error_percent": {"HSE06": 1, "r²SCAN": -5, "PBEsol": 2}}, "with pure p spin": {"all_electron_a_in_HSE06_MHz": -145, "VASP's_error_percent": {"HSE06": 3, "r²SCAN": -15, "PBEsol": 8}}, "VASP's_error_in_b_in_HSE06_percent": -1}}, "¹⁷O": {"I": "5/2", "γ/2π_MHz/T": -5.774, "Q_barn": -0.0256, "natural_abundance_percent": 0.038, "tests_on_radicals": {"with s-like spin": {"all_electron_a_in_HSE06_MHz": -275, "VASP's_error_percent": {"HSE06": 3, "r²SCAN": 15, "PBEsol": 6}}, "with pure p spin": {"all_electron_a_in_HSE06_MHz": -58.8, "VASP's_error_percent": {"HSE06": 5, "r²SCAN": 69, "PBEsol": 19}}, "VASP's_error_in_b_in_HSE06_percent": 2}}}, "about_the_shells": "No symmetry was imposed on the runs. The approximate point group has those of the crystal's operations that keep the nearby atoms within 0.07 Å (0.2 Å in a flexible network, if its bonds match), and the main spins and their couplings within 15%, in HSE06 or on a mesh if one was run. Spins and tensors are averaged over it, since the supercell and its k-point often have less symmetry than the defect. Where they split like nuclei by more than that, the group found is too low. A shell is the nuclei of one element that lie about as far from the defect's middle and whose principal values match within about 5% of the largest, by symmetry or by chance. Its values are their mean, and its place, neighbours and axis are those of one of them. Only the defect's own atoms, those with the most spin and the most strongly coupled are given, and none that lies nearly as close to the defect's image in the next cell. The values are for one frozen structure, whose spin can be gathered on fewer atoms than ESR finds. A real centre that hops or tunnels between like distortions shows their average, and one on another of the host's sites may differ.", "approximate_point_group": "C1", "shells": [{"nucleus": "²⁷Al", "count": 1, "role": "the defect's own", "place_Å": "-0.74 1.43 0.05", "from_the_nearest_atom_with_the_most_spin_Å": 1.88, "neighbours": "1 O at 1.67 Å and 3 N at 1.79 to 1.89 Å", "spin_on_each_atom": {"HSE06": -0.004, "DD-PBE0": -0.003, "r²SCAN": -0.008, "PBEsol": 0.0}, "spin_in_its_sphere_in_HSE06": {"s": -0.005, "p": -0.01, "d": 0.003}, "isotropic_a_MHz": {"HSE06": -15.8, "DD-PBE0": -16.4, "r²SCAN": -15.5, "PBEsol": -11.3}, "axial_b_MHz": {"HSE06": 0.37, "DD-PBE0": 0.36, "r²SCAN": 0.33, "PBEsol": 0.35}, "principal_values_in_HSE06_MHz": [-16.5, -15.8, -15.0], "quadrupole_coupling_eQVzz/h_MHz": {"HSE06": -10.9, "DD-PBE0": -11.3, "r²SCAN": -9.79, "PBEsol": -8.93}, "η_in_HSE06": 0.74}, {"nucleus": "²⁷Al", "count": 1, "role": "the defect's own", "place_Å": "0.74 -1.43 -0.05", "from_the_nearest_atom_with_the_most_spin_Å": 1.86, "neighbours": "1 O at 1.68 Å and 3 N at 1.80 to 1.90 Å", "spin_on_each_atom": {"HSE06": 0.001, "DD-PBE0": 0.001, "r²SCAN": -0.004, "PBEsol": 0.002}, "spin_in_its_sphere_in_HSE06": {"s": -0.005, "p": -0.01, "d": 0.005}, "isotropic_a_MHz": {"HSE06": -15.1, "DD-PBE0": -15.8, "r²SCAN": -14.7, "PBEsol": -10.8}, "axial_b_MHz": {"HSE06": 0.27, "DD-PBE0": 0.26, "r²SCAN": 0.23, "PBEsol": 0.22}, "principal_values_in_HSE06_MHz": [-15.6, -15.2, -14.6], "axis_of_b_in_HSE06": "0.18 0.97 -0.17", "quadrupole_coupling_eQVzz/h_MHz": {"HSE06": -10.6, "DD-PBE0": -10.9, "r²SCAN": -9.6, "PBEsol": -8.86}, "η_in_HSE06": 0.95}, {"nucleus": "¹⁴N", "count": 1, "role": "the one with the most spin in HSE06", "place_Å": "-0.33 -0.21 0.86", "neighbours": "1 Si at 1.74 Å and 2 Al at 1.86 to 1.88 Å", "spin_on_each_atom": {"HSE06": 0.861, "DD-PBE0": 0.882, "r²SCAN": 0.813, "PBEsol": 0.692}, "spin_in_its_sphere_in_HSE06": {"s": 0.02, "p": 0.543}, "isotropic_a_MHz": {"HSE06": 8.67, "DD-PBE0": 9.24, "r²SCAN": 15.8, "PBEsol": 5.3}, "core's_part_of_a_in_HSE06_MHz": -13.0, "axial_b_MHz": {"HSE06": 12.5, "DD-PBE0": 12.8, "r²SCAN": 11.9, "PBEsol": 9.63}, "principal_values_in_HSE06_MHz": [33.7, -4.33, -3.38], "axis_of_b_in_HSE06": "0.87 0.43 0.25", "quadrupole_coupling_eQVzz/h_MHz": {"HSE06": 5.36, "DD-PBE0": 5.54, "r²SCAN": 5.02, "PBEsol": 3.91}, "η_in_HSE06": 0.24}, {"nucleus": "¹⁴N", "count": 1, "place_Å": "0.22 -3.04 0.82", "from_the_nearest_atom_with_the_most_spin_Å": 2.88, "neighbours": "2 Si at 1.77 Å and 1 Al at 1.90 Å", "spin_on_each_atom": {"HSE06": 0.777, "DD-PBE0": 0.82, "r²SCAN": 0.64, "PBEsol": 0.466}, "spin_in_its_sphere_in_HSE06": {"s": 0.018, "p": 0.498}, "isotropic_a_MHz": {"HSE06": 8.18, "DD-PBE0": 8.86, "r²SCAN": 12.8, "PBEsol": 3.58}, "core's_part_of_a_in_HSE06_MHz": -12.0, "axial_b_MHz": {"HSE06": 12.2, "DD-PBE0": 12.8, "r²SCAN": 10.3, "PBEsol": 7.2}, "principal_values_in_HSE06_MHz": [32.6, -4.09, -3.98], "axis_of_b_in_HSE06": "0.84 -0.51 -0.21", "quadrupole_coupling_eQVzz/h_MHz": {"HSE06": 4.63, "DD-PBE0": 4.97, "r²SCAN": 3.53, "PBEsol": 1.94}, "η_in_HSE06": 0.39}, {"nucleus": "¹⁴N", "count": 1, "place_Å": "-0.22 1.11 -1.74", "from_the_nearest_atom_with_the_most_spin_Å": 2.91, "neighbours": "2 Si at 1.77 to 1.78 Å and 1 Al at 1.89 Å", "spin_on_each_atom": {"HSE06": 0.751, "DD-PBE0": 0.799, "r²SCAN": 0.626, "PBEsol": 0.467}, "spin_in_its_sphere_in_HSE06": {"s": 0.018, "p": 0.483}, "isotropic_a_MHz": {"HSE06": 7.69, "DD-PBE0": 8.39, "r²SCAN": 12.2, "PBEsol": 3.44}, "core's_part_of_a_in_HSE06_MHz": -11.7, "axial_b_MHz": {"HSE06": 11.8, "DD-PBE0": 12.5, "r²SCAN": 10.1, "PBEsol": 7.23}, "principal_values_in_HSE06_MHz": [31.4, -4.23, -4.07], "axis_of_b_in_HSE06": "0.84 -0.45 0.29", "quadrupole_coupling_eQVzz/h_MHz": {"HSE06": 4.52, "DD-PBE0": 4.89, "r²SCAN": 3.53, "PBEsol": 2.1}, "η_in_HSE06": 0.33}, {"nucleus": "²⁹Si", "count": 2, "place_Å": "-0.68 -0.35 2.55", "from_the_nearest_atom_with_the_most_spin_Å": 1.74, "neighbours": "1 O at 1.61 Å and 3 N at 1.71 to 1.74 Å", "spin_on_each_atom": {"HSE06": -0.003, "DD-PBE0": -0.002, "r²SCAN": -0.005, "PBEsol": 0.0}, "spin_in_its_sphere_in_HSE06": {"s": -0.003, "p": -0.009, "d": 0.003}, "isotropic_a_MHz": {"HSE06": 9.18, "DD-PBE0": 9.54, "r²SCAN": 9.04, "PBEsol": 6.88}, "axial_b_MHz": {"HSE06": 0.22, "DD-PBE0": 0.22, "r²SCAN": 0.2, "PBEsol": 0.15}, "principal_values_in_HSE06_MHz": [9.61, 9.17, 8.74]}, {"nucleus": "²⁹Si", "count": 1, "place_Å": "0.63 -3.14 2.53", "from_the_nearest_atom_with_the_most_spin_Å": 3.51, "neighbours": "1 O at 1.61 Å and 3 N at 1.70 to 1.77 Å", "spin_on_each_atom": {"HSE06": -0.003, "DD-PBE0": -0.003, "r²SCAN": -0.005, "PBEsol": 0.001}, "spin_in_its_sphere_in_HSE06": {"s": -0.003, "p": -0.009, "d": 0.003}, "isotropic_a_MHz": {"HSE06": 8.86, "DD-PBE0": 9.35, "r²SCAN": 8.12, "PBEsol": 5.54}, "axial_b_MHz": {"HSE06": -0.14, "DD-PBE0": -0.15, "r²SCAN": -0.14, "PBEsol": -0.1}, "principal_values_in_HSE06_MHz": [9.15, 8.86, 8.58]}, {"nucleus": "¹⁷O", "count": 1, "place_Å": "-2.23 -3.87 0.28", "from_the_nearest_atom_with_the_most_spin_Å": 4.16, "neighbours": "2 Si at 1.61 to 1.65 Å", "spin_on_each_atom": {"HSE06": 0.029, "DD-PBE0": 0.027, "r²SCAN": 0.034, "PBEsol": 0.032}, "spin_in_its_sphere_in_HSE06": {"s": 0.002, "p": 0.027}, "isotropic_a_MHz": {"HSE06": -3.98, "DD-PBE0": -4.38, "r²SCAN": -3.79, "PBEsol": -2.24}, "core's_part_of_a_in_HSE06_MHz": 1.45, "axial_b_MHz": {"HSE06": -1.91, "DD-PBE0": -1.75, "r²SCAN": -2.13, "PBEsol": -1.83}, "principal_values_in_HSE06_MHz": [-7.81, -2.09, -2.05], "axis_of_b_in_HSE06": "0.48 0.78 0.40", "quadrupole_coupling_eQVzz/h_MHz": {"HSE06": -5.09, "DD-PBE0": -5.19, "r²SCAN": -4.69, "PBEsol": -4.58}, "η_in_HSE06": 0.28}], "agreement_between_methods": {"about": "Each is against HSE06. The overlap is 1 − Σ|s − s′|/Σ(|s| + |s′|) over all atoms, and is 1 where their spins are the same. The counts and the mean are over the shells above that have a principal value of 5 MHz or more in HSE06, and the mean is of the changes' sizes, in the principal value whose axis lies nearest to that of HSE06's largest.", "DD-PBE0": {"overlap_of_the_atoms'_spins": 0.96, "shells_with_the_same_sign_of_a": "8 of 8", "same_strongest_shell": true, "mean_change_in_the_largest_principal_value_percent": 4}, "r²SCAN": {"overlap_of_the_atoms'_spins": 0.89, "shells_with_the_same_sign_of_a": "8 of 8", "same_strongest_shell": true, "mean_change_in_the_largest_principal_value_percent": 5}, "PBEsol": {"overlap_of_the_atoms'_spins": 0.75, "shells_with_the_same_sign_of_a": "8 of 8", "same_strongest_shell": true, "mean_change_in_the_largest_principal_value_percent": 32}}, "host_crystal": {"space_group": "Cmc2_1", "primitive_cell_Å": ["0.0000 0.0000 4.8559", "4.4423 2.7505 0.0000", "-4.4423 2.7505 0.0000"], "supercell_matrix": [[-2, 2, 1], [-2, -2, -1], [0, -2, 1]], "nearest_image_Å": 13.5}, "run_times": ["a rough start in PBEsol or PBEsol+U, an HSE06 relaxation, and the couplings in HSE06 and then in the three other methods, in VASP (160 atoms): 4,010 s on 16 vCPUs (Intel Xeon)."]}